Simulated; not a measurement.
{"formula": "Hf3RhO", "space_group": "Cmcm", "property": "Bader charges", "method": {"name": "r²SCAN, with Bader's analysis of the density", "program": "our DFT code", "known_error": "In our tests on over 100 crystals, our DFT code's and VASP's mean charges of an element differed by 0.01 e in the median, and by about 0.3 e at most, in perchlorates, where our DFT code's match a calculation with all the electrons."}, "notes": ["Sites are numbered by element in the order of the structure's list, and are given only where an element's atoms differ by 0.05 e or more.", "A Bader charge is not an oxidation state: in a salt it's usually smaller, and in an alloy it also counts how the atoms share the space.", "Our own script averages the atoms' charges, and gives any maximum of the density on a bond between two like atoms of a non-metal or metalloid to those atoms.", "Electrons between the atoms, as in an electride, count as an atom's unless the density has a maximum there.", "The values leave out spin–orbit coupling."], "structure": {"cell": {"a": 3.312, "b": 11.107, "c": 8.822}, "sites": [["Hf", "4c", 0, 0.0565, 0.25], ["Hf", "8f", 0, 0.3639, 0.059], ["Rh", "4c", 0, 0.7516, 0.25], ["O", "4a", 0, 0, 0]], "relaxed_in": "r²SCAN", "starting_structure": "a calculated one from the Alexandria database"}, "values": {"mean_charges_e": {"Hf": 1.33, "Rh": -2.46, "O": -1.53}, "charges_of_unlike_sites_e": {"Hf1": 1.2, "Hf2": 1.4}, "mean_basin_volumes_Å3": {"Hf": 15.2, "Rh": 24.9, "O": 10.7}}, "ground_state": {"method": "r²SCAN", "program": "our DFT code", "energy_above_hull_meV_per_atom": 24, "magnetic_order": "none"}, "run_times": {"this_property": ["Our DFT code, r²SCAN single point with Bader charges (10 atoms, 600 k-points): 74 s on 4 vCPUs (Intel Xeon)."]}}